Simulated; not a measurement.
{"formula": "CaS", "space_group": "Fm-3m", "property": "relaxed structure and ground state", "method": {"name": "PBE+D3", "program": "dft", "in_general": "The crystal is relaxed with density functional theory in a plane-wave PAW code, using PBE+D3, with spin. That is PBE, a GGA functional, with the D3(BJ) correction for dispersion forces. DFT starts from a learned potential's guess (PET-MAD or PET-OMat) where that lies near the starting structure, and from the starting structure too where the guess goes far. A few collinear magnetic orders are tried wherever a moment survives, and the relaxation keeps the starting symmetry unless such an order lowers it. All this is at 0 K, for perfectly ordered crystals, without zero-point energy, spin–orbit coupling or a Hubbard U."}, "values": {"volume_Å3_per_atom": 22.36, "density_g_per_cm3": 2.68, "formation_energy_eV_per_atom": -2.294, "band_gap_eV": 2.29, "least_direct_gap_eV": 3.11, "magnetic_order": "none"}, "structure": {"cell": {"a": 5.634}, "sites": [["Ca", "4a", 0, 0, 0], ["S", "4b", 0.5, 0.5, 0.5]], "relaxed_in": "PBE+D3", "starting_structure": "a measured one from the Crystallography Open Database", "before_relaxation": {"space_group": "Fm-3m", "cell": {"a": 5.69}, "sites": [["Ca", "4a", 0, 0, 0], ["S", "4b", 0.5, 0.5, 0.5]]}}, "measured": ["Measured at an unlisted temperature: a = 5.690 Å (Wyckoff, Crystal Structures, volume 1, 1963; COD 9008606). The relaxed volume is 2.9% smaller."], "notes_on_the_results": {"notes": ["Relaxed CaS: space group Fm-3m, 2 atoms in the primitive cell, 22.36 Å³ per atom, 2.68 g/cm³", "Neighbours: Ca has 6 S at 2.82 Å [CaS₆ octahedron]. S has 6 Ca at 2.82 Å. The shortest Ca–Ca distance is 3.98 Å.", "Formation energy: −2.294 eV per atom, from fcc Ca (space group Fm-3m) and orthorhombic S₈ (space group Fddd).", "Magnetism: no moments survive from a start with parallel spins.", "Band gap (PBE+D3): 2.29 eV, indirect, from Γ to X. The least direct gap is 3.11 eV, at X."]}, "run_times": {"this_calculation": ["PBE+D3 single point, 2 runs (2 atoms): 1 s (1,024 k-points) and 2 s (6×6×6 k-mesh, spin-polarised) on 4 vCPUs (Intel Xeon).", "PBE+D3 relaxation (2 atoms, 6×6×6 k-mesh, 5 steps): 4 s on 4 vCPUs (Intel Xeon).", "PBE+D3 single point with band energies, 3 runs (2 atoms, 6×6×6 k-mesh): from 1 s (bands at 68 k-points) to 2 s (bands at 12 k-points) on 4 vCPUs (Intel Xeon), summing to 4 s.", "s-dftd3, D3 dispersion energies at several volumes (2 atoms): 1 s on 4 vCPUs (AMD EPYC).", "Together these used 48 vCPU-seconds."]}}